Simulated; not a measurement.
{"material": "amorphous SiO₂/largely crystalline HfO₂ with an oxide layer of 75% Bi and 25% La", "family": "dipole layers between amorphous silica and largely crystalline hafnia", "design": {"dopant": "La", "codopant": "Bi", "share": 75}, "added_cations_1e14_per_cm2": {"Bi": 5.44, "La": 1.81}, "method": "Learned potentials made this structure. NEP89 quenched the two films, and PET-MAD relaxed them, and then, with every mass set to 25 u, melted the middle of the stack at 5000 K, held it at 3200 K for 4.5 ps, cooled it to 1400 K in 9 ps and then to 100 K, and relaxed it. r²SCAN in our DFT code at 500 eV (PAW, Γ point, dipole correction) then relaxed it for up to 12 steps, towards 0.12 eV/Å. Atoms tagged 0 stayed where the potentials put them, and those tagged 2 moved as one body. The undoped stacks' and crystalline oxides' values were calculated beforehand in our DFT code, with the same PAW files. A threshold shift is the vacuum step of a blank, which is the same stack with a layer of HfO₂, less this stack's.", "check_against_measurements": {"summary": "This method missed its check against measured shifts twice. At first, against the stack with no layer, only three of La, Al, Y, Mg and Sc had the right sign, where four were asked. The blank was brought in after that, and Ti, Ta, Sr and three lanthanides were tried, the last with Y standing in for them in the melt. Differences between layers were then 0.32 V off (root mean square), where 0.25 was allowed and predicting no change gives 0.44. Against the blank, ten of the 11 shifts were too negative, and two of the three measured as positive weren't reproduced. The most negative shift was about twice the largest reported for it, and for the four new elements with negative measured shifts, differences were no better than predicting none. So the check supports a large change's direction, and not its size. Most measured doses are unknown, and two values are inferred from abstracts. The other elements, and the gap, thickness and energy, are unchecked.", "properties": {"threshold shift": {"bar": "missed, with differences between layers 0.32 V off, where 0.25 was allowed and predicting no change gives 0.44, and two of three measured positive shifts not reproduced", "least_change_taken_as_resolved": "0.75 V"}}}, "limits": "There is no silicon channel, gate metal or fixed charge, and the layer was put at the interface by hand. The potentials have no explicit long-range electrostatics. PET-MAD's energies favour large dipoles more than r²SCAN's do, so it probably exaggerates differences between layers. The slab's free faces can set its gap. The melt's height is fixed by an assumed volume for each oxide, which the added thickness mostly repeats.", "zero_of_the_shifts": "The blank only adds HfO₂ to HfO₂, which should shift nothing, yet its vacuum step lies 0.26 ± 0.05 V from that of the stack with no layer, for an unknown cause. So the zero of these shifts is unsure by about that much, and those from the blank were mostly more negative than the measured ones.", "cells": 126, "threshold_shift_V": {"mean": -0.705, "standard_error": 0.06}, "added_thickness_angstrom": {"mean": 3.059, "standard_error": 0.024}, "slab_gap_r2SCAN_plus_HSE06_opening_eV": {"mean": 4.131, "standard_error": 0.062}, "energy_per_cation_from_crystalline_oxide_eV": {"mean": -0.476, "standard_error": 0.032}, "single_cells_shifts_V": [-0.17, -0.45, -2.69, -1.95, -1.22, 0.24, -0.73, -0.68, -0.05, -1.75, -0.37, 0.22, -1.97, -1.2, -1.51, 0.06, -1.09, -0.67, -0.02, -0.54, -1.79, -0.26, -0.21, -0.58, -0.61, -0.19, -0.77, -0.78, -0.94, 0.68, -0.62, -0.99, -0.72, -0.08, -0.99, -1.04, -0.53, -0.32, -1.31, 0.47, -1.62, -0.98, -0.52, -1.1, -0.78, -0.26, 0.13, 0.66, -0.37, -0.8, -2.07, -0.28, -1.02, -0.24, -1.07, -1.03, -1.52, -0.95, -1.68, -0.6, -0.85, 0.2, -0.53, -1.72, -1.17, -0.76, -0.95, -0.94, 0.51, -0.0, -1.14, 0.14, -1.09, -0.28, -0.99, -0.4, -0.46, -0.39, -0.93, -0.84, -1.3, -1.45, 0.16, -0.56, -2.27, -1.41, 0.32, -1.38, -1.52, 0.27, -0.99, -0.49, -0.24, -0.25, -1.32, -0.85, -0.41, -1.18, -1.44, -1.22, -0.4, -1.05, 0.74, -0.47, -0.83, -1.14, -1.22, -0.52, 0.37, -1.14, -0.25, -0.82, 0.39, -0.91, -0.3, -0.91, -0.08, -1.03, -0.66, -2.09, 1.03, -0.46, -1.09, -1.61, 0.43, -0.42], "report": "Means over 126 cells, each ± its standard error. Of its oxygens, 38% also bind Si and 57% Hf. Its depths have a standard deviation of 2.0 Å.\nLa: effective coordination number 5.4, with La–O bonds of 2.43 Å. Of its oxygens, 34% also bind Si and 60% Hf. Its depths have a standard deviation of 2.0 Å.\nAgainst the stack with no layer, Si–O–Si bridges change by −1.1 ± 0.2 a cell, and oxygens on just one Si by +2.4 ± 0.4. Against the blank, whose HfO₂ itself opens about two bridges, they change by +0.9 ± 0.2 and −1.7 ± 0.4.\nThickness added to the stack with no layer: +3.06 ± 0.02 Å. The melt was held 3.08 Å taller, by an assumed 42.4 Å³ for each added cation with its oxygen, so this thickness mostly repeats an input.\nGap of the whole slab: 4.13 ± 0.06 eV, against 5.10 in the blank. It is r²SCAN's mean of 3.32 eV, plus the 0.81 eV that HSE06 adds in 4 of the cells.\nIn r²SCAN the highest filled state lies 87% on O, 8% on Bi, with 29% in the two unmelted outer layers. In r²SCAN the lowest empty state lies 47% on Bi, 44% on O, with 3% in the two unmelted outer layers. A state's shares are as our DFT code divides it among the atoms, and another division would give other shares.\nEnergy to take in a cation from Bi₂O₃ (space group 14, relaxed in r²SCAN in VASP) and La₂O₃ (space group 164, relaxed in r²SCAN in VASP): −0.48 ± 0.03 eV. It includes what the fast quench leaves in the glass.\nr²SCAN's root mean square force on the melted atoms was 0.20 eV/Å before it relaxed them. The largest force left in a cell has a median of 0.10 eV/Å, and is at most 1.18.", "run_times": ["melt and quench of 2 cells with the learned potential PET-MAD, 64 runs (164 atoms): 2,636 to 8,797 s each on 4 vCPUs (AMD EPYC, Intel Xeon).", "r²SCAN relaxation in our DFT code, 127 runs (164 atoms): 116 to 1,249 s each on 16 vCPUs (AMD EPYC, Intel Xeon).", "HSE06 single point in our DFT code, 4 runs (164 atoms): 659 to 1,110 s each on 16 vCPUs (Intel Xeon)."]}